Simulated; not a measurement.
{"formula": "BaAu2SnBi", "space_group": "I-4m2", "property": "relaxed structure and formation energy", "method": {"name": "r²SCAN+rVV10", "program": "dft"}, "notes": ["A learned potential took the relaxation's first steps, and DFT finished it. No distortion of lower symmetry was looked for, except any that an order of spins or orbitals brings, so the crystal may be unstable against one.", "The values with spin–orbit coupling rest on a further run, with no atom moved. All the others leave it out.", "The hull is built from a list of measured and predicted phases of these elements, in the same method. Most of those were relaxed by a learned potential and then loosely by DFT, which in a few left the potential's cell as it was.", "In our tests the cohesive energies of 22 transition metals missed by 0.4 eV per atom on average, and a compound carries its elements' errors in proportion.", "Without spin–orbit coupling, which lowers free atoms of Tl, Pb, Bi and Po, the cohesive energy is too high.", "The states at the Fermi level are averaged over about 0.1 eV.", "The formation energy is relative to bcc Ba, fcc Au, grey Sn and rhombohedral Bi."], "values": {"formation_energy_eV_per_atom": -0.556, "energy_above_hull_meV_per_atom": 68, "cohesive_energy_eV_per_atom": 3.73, "band_gap_eV": 0.0, "states_at_fermi_level_per_eV_per_atom": 0.36, "unenhanced_sommerfeld_coefficient_mJ_per_K2_per_mol_of_atoms": 0.85, "density_g_per_cm3": 10.44, "volume_Å3_per_atom": 27.34, "magnetic_order": "none", "formation_energy_with_spin_orbit_eV_per_atom": -0.552, "band_gap_with_spin_orbit_eV": 0.0, "states_at_fermi_level_with_spin_orbit_per_eV_per_atom": 0.39, "dimensions_of_bonding": 3, "is_polar": false, "nearest_neighbours_Å": {"Au–Au": 2.7, "Au–Bi": 2.9, "Au–Sn": 2.9, "Ba–Au": 3.63}, "neighbours": {"Ba": "8 Au at 3.63 Å, 4 Sn at 3.84 Å and 4 Bi at 3.84 Å", "Au": "1 Au at 2.70 Å, 2 Sn at 2.90 Å, 2 Bi at 2.90 Å and 4 Ba at 3.63 Å", "Sn": "4 Au at 2.90 Å, 4 Bi at 3.36 Å and 4 Ba at 3.84 Å [distorted cuboctahedron]", "Bi": "4 Au at 2.90 Å, 4 Sn at 3.36 Å and 4 Ba at 3.84 Å [distorted cuboctahedron]"}, "lowest_mixture_of_other_formulas": [{"formula": "BaAu2Bi2", "space_group": "P2_1/m", "share_of_atoms": 0.5, "formation_energy_eV_per_atom": -0.57, "structure_is_by_analogy": true}, {"formula": "BaAu2Sn2", "space_group": "P4/nmm", "share_of_atoms": 0.5, "formation_energy_eV_per_atom": -0.652}], "energy_above_that_mixture_meV_per_atom": 55}, "structure": {"cell": {"a": 4.757, "c": 12.08}, "sites": [["Ba", "2a", 0, 0, 0], ["Au", "4e", 0, 0, 0.3881], ["Sn", "2c", 0, 0.5, 0.25], ["Bi", "2d", 0, 0.5, 0.75]], "relaxed_in": "r²SCAN+rVV10", "before_relaxation": {"source": "a calculated one from the Alexandria database", "space_group": "I-4m2", "cell": {"a": 4.768, "c": 12.614}, "sites": [["Ba", "2a", 0, 0, 0], ["Au", "4e", 0, 0, 0.3912], ["Sn", "2c", 0, 0.5, 0.25], ["Bi", "2d", 0, 0.5, 0.75]]}}, "notes_on_the_results": {"notes": ["The crystal lies 68 meV per atom above another structure of this formula, one built by analogy with a form of BaPt₂SnBi, in space group P2_1/m. That structure has a formation energy of −0.624 eV per atom and 27.1 Å³ per atom, and is listed with 10 atoms in its primitive cell. On its own mesh of k-points, that structure's gap is zero in r²SCAN+rVV10.", "No lower state came from starting with parallel spins."], "on_the_method": {"known_error": "On compounds with a large volume per atom in our tests, it missed measured formation enthalpies by 0.06 eV per atom and volumes by 1.7% on average. Its competing phases and elements may have used any of our builds. Put on one zero, their energies agreed within 0.13 meV per atom in nine of ten, but about one magnetic run in fifty ended in another state."}}, "run_times": {"relaxation_and_ground_state": ["The learned potential PET-MAD, first guess at the structure, which DFT may not use (5 atoms): 11 s on 4 vCPUs (AMD EPYC).", "r²SCAN+rVV10 single point, 5 runs (5 atoms): from 10 s (243 k-points, light settings) to 22 s (243 k-points, spin-polarised, light settings) on 4 vCPUs (Intel Xeon), summing to 80 s.", "r²SCAN+rVV10 relaxation (5 atoms, 256 k-points, 8 steps): 38 s on 4 vCPUs (Intel Xeon).", "r²SCAN+rVV10 relaxation (5 atoms, 864 k-points, 6 steps): 18 s on 16 vCPUs (Intel Xeon).", "r²SCAN+rVV10 single point with band energies (5 atoms, 400 k-points, bands at 153 k-points): 39 s on 4 vCPUs (Intel Xeon).", "r²SCAN+rVV10 single point with density of states (5 atoms, 147 k-points, 1,176-point k-mesh for the density of states): 35 s on 4 vCPUs (Intel Xeon).", "r²SCAN+rVV10+SOC single point with density of states (5 atoms, 147 k-points, 1,176-point k-mesh for the density of states): 13 s on 16 vCPUs (AMD EPYC).", "Together these used 22 vCPU-minutes."]}}